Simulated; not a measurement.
{"formula": "Zr3Cu", "space_group": "Cmcm", "property": "optical response and colour of a metal", "method": {"name": "r²SCAN", "program": "dft", "known_error": "In our tests on 21 metals, its reflectance near 633 nm missed the measured one by 4 percentage points in the median, but by 19 to 28 in copper, TiN and AuAl₂, and in an earlier test by 38 in VN."}, "notes": ["The spectrum is that of independent particles, without local fields or spin–orbit coupling. The free electrons' damping isn't calculated, but taken as 0.1 eV. The transitions between bands are smeared by 0.1 eV, and their lifetimes, which would smooth peaks and dips, are left out.", "A reflectance is a flat surface's at normal incidence, and the colour is that of its mirror reflection in daylight. They and ε are means over polarisations. The film is free-standing and has that mean ε, and the sunlight is AM1.5G. The sphere is far smaller than the wavelength, and a value for a range is a mean over photon energy.", "r²SCAN puts the filled d bands of Cu too high, so any transitions from them begin too low, in a true metal by some tenths of an eV.", "The lowest plasmon is taken as the first energy at which ε₁ rises through zero with an ε₂ under 2, or under 5 if that zero is sharp. The strongest peak of energy loss can lie far higher. Over 8 eV ε₁ often grazes zero, so the plasmon can be many eV wide, and another zero could have counted. Its energy hasn't been tested against measurement."], "caution": "The crystal's structure or ground state is in some doubt; see the notes after the results.", "values": {"unscreened_plasma_energy_of_free_electrons_eV": 2.65, "least_unscreened_plasma_energy_over_polarisations_eV": 2.36, "polarisation_of_plasmon_and_onset": "along a", "lowest_plasmon_eV": 15.37, "interband_onset_eV": null, "reflectance_percent": {"450 nm": 59, "550 nm": 59, "633 nm": 61, "650 nm": 61}, "permittivity_at_633_nm": {"ε1": -4.3, "ε2": 24}, "interband_ε2": {"0.5 eV": 71, "0.75 eV": 61, "1 eV": 46, "1.25 eV": 42, "1.5 eV": 35, "2 eV": 24, "3 eV": 14, "5 eV": 9.2}, "plasmonic_quality_−ε1/ε2_at_633_nm": 0.18, "colour_CIELAB": {"L*": 81, "a*": 1, "b*": 1, "C*": 1}, "sunlight_absorbed_by_an_opaque_piece_percent": 37, "daylight_through_a_10_nm_film_percent": 19, "width_of_hyperbolic_range_eV": 0.0, "absorption_of_a_small_sphere_in_water_um2_per_um3": {"400 to 700 nm": 14, "700 to 1350 nm": 3.9}, "mean_interband_ε2_from_800_to_2500_nm": 50}, "structure": {"cell": {"a": 3.249, "b": 10.785, "c": 9.333}, "sites": [["Zr", "4c", 0, 0.0735, 0.25], ["Zr", "8f", 0, 0.3669, 0.0429], ["Cu", "4c", 0, 0.7763, 0.25]], "relaxed_in": "r²SCAN", "starting_structure": "a calculated one from the Alexandria database"}, "ground_state": {"method": "r²SCAN", "program": "dft", "energy_above_hull_meV_per_atom": 44, "magnetic_order": "none"}, "notes_on_the_results": {"notes": ["The free electrons' plasma energy is 2.65 eV (3.1 along a, 2.4 along b and 2.4 along c). The plasmon is given for light polarised along a, where the crystal conducts best. That polarisation's ε₁ first rises through zero at 0.55 eV, but with an ε₂ of 67 that is too damped to count as a plasmon. The lowest zero that is sharp, or has little loss, is the plasmon at 15.37 eV.", "For light polarised along a, the ε₂ of the transitions between bands is already over 1 at 0.3 eV, the lowest energy that is looked at, so no onset is given. A clear window, in which it stays under 1 just above the plasmon, is looked for only where the plasmon lies under 5 eV.", "At 633 nm, depending on the polarisation, it reflects 59% along a, 60% along b and 63% along c, a contrast of 5 points by the unrounded values.", "The absorption of a small sphere of it in water has no strong, clear peak between 0.5 and 5 eV, but rises to 58 μm² per μm³ by 5 eV. The sphere's plasmon needs ε₁ near −3.5 and a small ε₂.", "From 0.39 eV to 1.04 eV, ε₁ is negative for one polarisation and positive for another, and that is the widest of several such stretches. But to count as hyperbolic it has to be larger in size than ε₂ in both, and no such range is 0.05 eV wide. Within that stretch it comes nearest at 0.56 eV, where ε is 0.69 + 67i along a, −19 + 85i along b and 25 + 58i along c.", "The remaining notes are on the crystal's structure and ground state.", "Another structure of this formula, one from Alexandria in space group P4/mmm, lies 19 meV per atom below the crystal."]}, "run_times": {"this_property": ["r²SCAN single point with independent-particle optics (8 atoms, 432 k-points, 216-point k-mesh for the optics, 135 bands, k·p interpolation between the k-points): 2.2 min on 4 vCPUs (Intel Xeon)."]}}